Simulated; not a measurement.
{"formula": "MgNiTiO(PO4)2", "space_group": "Pnma", "property": "orbital make-up of the electronic states", "method": {"name": "r²SCAN+U (U = 2.4 eV on Ni and 1.4 eV on Ti), with Löwdin's projections of the states", "program": "our DFT code", "known_error": "In our tests on eleven compounds of Cr to Ni, VASP's U, which acts on other orbitals than our DFT code's, gave the d states 1 to 9 points more of the valence edge, in one made the lowest empty state another band's, and moved the d states' centre up by up to 0.4 eV and the anion's p down by up to 0.6 in the five where those were compared, while another choice of orbitals often changes a share by 10 to 60% of itself."}, "notes": ["Our DFT code projects the states on free atoms' orbitals, made orthogonal by Löwdin's method, and our own script averages over energy, so counts and shares are approximate.", "A shell's centre is the mean energy of the middle 80% of its filled states, over all its element's atoms, and its marks are the means around their 10% and 90% points. Its count includes its share of the bonds, so a formally empty shell has one too.", "What a shell has below the lowest energy that is counted, as in the 2s bands of N, O and F, is left out, so its count can be short.", "Energies are from the valence-band top, and states are counted down to −12 eV. A shell may have gaps between its marks, so its centre is a mean and needn't be a level. Weight in a distant band can pull a mark far out, and the centre too.", "The U lowers the filled states of the shell that it acts on and raises the empty ones, so these figures depend on its size.", "The shares of the highest filled and the lowest empty state are means over any states that are degenerate with them. Those within 0.3 eV can differ, since a flatter band nearby can outweigh that state.", "The rest of the states lies in shells that aren't named, such as most elements' outer s, or in no orbital, as between the atoms. Most metals' empty p shells aren't projected on, so their neighbours' counts and shares take in part of that weight.", "The remaining notes are on the crystal's structure and ground state.", "In our tests on oxides of divalent Mn or Ni, the gap in r²SCAN with a U was mostly too narrow, by up to 1.8 eV.", "r²SCAN+U can choose the wrong magnetic order, or give one to a crystal that really has none."], "caution": "The crystal's structure or ground state is in some doubt; see the notes after the results.", "structure": {"cell": {"a": 14.089, "b": 6.283, "c": 7.351}, "sites": [["Mg", "4c", 0.1905, 0.25, 0.0444], ["Ni", "4a", 0, 0, 0], ["Ti", "4c", 0.1181, 0.25, 0.6424], ["P", "4c", 0.3086, 0.25, 0.6229], ["P", "4c", 0.4287, 0.25, 0.142], ["O", "4c", 0.0058, 0.25, 0.5052], ["O", "4c", 0.0683, 0.25, 0.8689], ["O", "4c", 0.2328, 0.25, 0.4717], ["O", "4c", 0.2461, 0.25, 0.7967], ["O", "4c", 0.4759, 0.25, 0.3288], ["O", "8d", 0.1329, 0.5433, 0.1162], ["O", "8d", 0.1368, 0.5581, 0.6191]], "relaxed_in": "r²SCAN+U (U = 2.4 eV on Ni and 1.4 eV on Ti)", "starting_structure": "a calculated one from the Materials Project"}, "values": {"filled_shells": {"Ni 3d": {"electrons_per_atom": 8.2, "centre_eV": -2.16, "lower_mark_eV": -4.9, "upper_mark_eV": -0.5}, "Ti 3d": {"electrons_per_atom": 1.9, "centre_eV": -3.63, "lower_mark_eV": -6.7, "upper_mark_eV": -1.3}, "P 3p": {"electrons_per_atom": 1.0, "centre_eV": -5.5, "lower_mark_eV": -6.5, "upper_mark_eV": -2.8}, "O 2p": {"electrons_per_atom": 5.1, "centre_eV": -3.13, "lower_mark_eV": -6.5, "upper_mark_eV": -0.8}}, "shares_within_0.3_eV_of_the_valence_band_top_percent": {"O 2p": 72, "Ni 3d": 23, "Ti 3d": 2, "the rest": 2}, "shares_within_0.3_eV_of_the_conduction_band_bottom_percent": {"Ti 3d": 80, "O 2p": 9, "Ni 3d": 6, "P 3p": 2, "the rest": 4}, "shares_of_the_highest_filled_state_percent": {"O 2p": 70, "Ni 3d": 21, "Ti 3d": 6, "the rest": 2}, "shares_of_the_lowest_empty_state_percent": {"Ti 3d": 85, "O 2p": 8, "P 3p": 2, "the rest": 4}, "other_spins_edge_below_the_valence_band_top_eV": 0.2, "other_spins_edge_above_the_conduction_band_bottom_eV": 0.02, "top_and_bottom_have_opposite_spins": false}, "ground_state": {"method": "r²SCAN+U", "program": "our DFT code", "energy_above_hull_meV_per_atom": 37, "magnetic_order": "ferromagnetic", "kind_of_order_is_decided_in_this_method": false}, "notes_on_the_results": {"notes": ["The remaining notes are on the crystal's structure and ground state.", "The crystal's relaxation moved far from the starting structure.", "The magnetic order is undecided, since the lowest states are too close to rank with confidence."]}, "run_times": {"this_property": ["Our DFT code, r²SCAN+U single point with density of states (56 atoms, 48 k-points, 288-point k-mesh for the density of states, spin-polarised): 7.7 min on 16 vCPUs (Intel Xeon)."]}}